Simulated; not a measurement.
{"formula": "KFe2Se3", "space_group": "Cmcm", "property": "electric field gradients and quadrupole couplings", "method": {"name": "r²SCAN", "program": "dft", "known_error": "In our tests on 74 crystals, none a known magnet or with a U, 83 quadrupole couplings lay typically 10% from the measured ones, but small ones can be far off, and in four salts with nearly degenerate d orbitals Fe's Mössbauer splittings were mostly 1.6 to 3 times too large."}, "notes": ["The gradients are for atoms at rest. Vzz is the tensor's principal value of largest size. A coupling is the size of eQVzz/h, for the isotope's tabulated quadrupole moment Q (Stone, IAEA, INDC(NDS)-0833, 2021). A site's number counts its element's sites in the structure's order.", "The gradients are those of the magnetic state, whose order, uneven filling of the orbitals or slight distortion can give a site a gradient or an asymmetry that the structure's symmetry forbids. Where it makes a site's atoms differ, the largest is given. An NQR line leaves out the hyperfine field of that order, which would split it.", "The remaining notes are on the crystal's structure and ground state.", "r²SCAN can choose the wrong magnetic order, or give one to a crystal that really has none."], "caution": "The crystal's structure or ground state is in some doubt; see the notes after the results.", "structure": {"cell": {"a": 9.346, "b": 11.753, "c": 5.694}, "sites": [["K", "4c", 0, 0.1664, 0.25], ["Fe", "8e", 0.355, 0, 0], ["Se", "4c", 0, 0.6227, 0.25], ["Se", "8g", 0.2185, 0.8849, 0.25]], "relaxed_in": "r²SCAN", "starting_structure": "a calculated one from the Materials Project"}, "values": {"sites": {"K": {"Vzz_1e21_V_per_m2": 0.32, "asymmetry": 0.09, "Vzz_axis": "along b", "isotope": "39K", "quadrupole_coupling_size_MHz": 0.466, "highest_NQR_line_MHz": 0.233}, "Fe": {"Vzz_1e21_V_per_m2": 3.37, "asymmetry": 0.5}, "Se1": {"Vzz_1e21_V_per_m2": -2.93, "asymmetry": 0.36}, "Se2": {"Vzz_1e21_V_per_m2": -8.11, "asymmetry": 0.36}}}, "ground_state": {"method": "r²SCAN", "program": "dft", "energy_above_hull_meV_per_atom": 0, "magnetic_order": "antiferromagnetic"}, "notes_on_the_results": {"notes": ["The remaining notes are on the crystal's structure and ground state.", "Without a U, the gap in r²SCAN of a compound with moments on an open d shell can be several times too narrow."]}, "run_times": {"this_property": ["r²SCAN single point with electric field gradients (24 atoms, 60 k-points, spin-polarised): 40 s on 16 vCPUs (AMD EPYC)."]}}